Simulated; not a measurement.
{"formula": "Na2Sr3ZrO6", "space_group": "C2/m", "property": "relaxed structure and formation energy", "method": {"name": "r²SCAN", "program": "dft", "known_error": "On oxides and halides in our tests, it missed measured formation enthalpies by 0.07 eV per atom and volumes by 1% on average. Its competing phases and elements may have used any of our builds. Put on one zero, their energies agreed within 0.13 meV per atom in nine of ten, but about one magnetic run in fifty ended in another state."}, "notes": ["A learned potential took the relaxation's first steps, and DFT finished it. No distortion of lower symmetry was looked for, except any that an order of spins or orbitals brings, so the crystal may be unstable against one.", "The hull is built from a list of measured and predicted phases of these elements, in the same method. Most of those were relaxed by a learned potential and then loosely by DFT, which in a few left the potential's cell as it was.", "In our tests the cohesive energies of 22 transition metals missed by 0.4 eV per atom on average, and a compound carries its elements' errors in proportion.", "A label such as Sr1 counts that element's sites, in the structure's order.", "The formation energy is relative to bcc Na, fcc Sr (ferromagnetic in r²SCAN, unlike the real metal; the moments lower that metal by about 8 meV per Sr atom), ω-Zr (lower in r²SCAN than its usual form) and O₂ molecules.", "Our list of phases has no other structure of this formula, so none was compared.", "The gap in r²SCAN is typically 20 to 30% too narrow, by our tests."], "values": {"formation_energy_eV_per_atom": -2.822, "energy_above_hull_meV_per_atom": 70, "cohesive_energy_eV_per_atom": 5.34, "band_gap_eV": 4.12, "gap_is_direct": false, "least_direct_gap_eV": 4.25, "density_g_per_cm3": 4.66, "volume_Å3_per_atom": 14.72, "magnetic_order": "none", "dimensions_of_bonding": 3, "is_polar": false, "nearest_neighbours_Å": {"Zr–O": 2.16, "Sr–O": 2.43, "Na–O": 2.51}, "neighbours": {"Na": "6 O at 2.51 Å [NaO₆ octahedron, angles 76 to 97°]", "Sr1": "6 O (4 at 2.43 and 2 at 2.75 Å) [SrO₆ octahedron, uneven bonds, angles 77 to 103°]", "Sr2": "6 O (2 at 2.44, 2 at 2.47 and 2 at 2.68 Å) [SrO₆ octahedron, angles 77 to 96°]", "Zr": "6 O (2 at 2.16 and 4 at 2.17 Å) [ZrO₆ octahedron]", "O1": "1 Zr at 2.16 Å, 3 Sr (2 at 2.47 and 1 at 2.75 Å) and 2 Na at 2.51 Å", "O2": "1 Zr at 2.17 Å, 3 Sr (1 at 2.43, 1 at 2.44 and 1 at 2.68 Å) and 2 Na at 2.51 Å"}, "shortest_distances_of_other_pairs_Å": {"Na–Sr": 3.4, "Sr–Sr": 3.42, "Sr–Zr": 3.44, "Na–Na": 3.46, "Na–Zr": 3.5}, "lowest_mixture_of_other_formulas": [{"formula": "SrO", "space_group": "Fm-3m", "share_of_atoms": 0.5, "formation_energy_eV_per_atom": -2.976, "structure_is_from": "the Materials Project"}, {"formula": "Na2ZrO3", "space_group": "C2/c", "share_of_atoms": 0.5, "formation_energy_eV_per_atom": -2.808, "structure_is_from": "the Materials Project"}], "energy_above_that_mixture_meV_per_atom": 70}, "structure": {"cell": {"a": 6.079, "b": 10.45, "c": 5.914, "beta": 109.91}, "sites": [["Na", "4g", 0, 0.1654, 0], ["Sr", "2c", 0, 0, 0.5], ["Sr", "4h", 0, 0.3268, 0.5], ["Zr", "2b", 0, 0.5, 0], ["O", "4i", 0.289, 0, 0.2299], ["O", "8j", 0.2213, 0.3544, 0.2284]], "relaxed_in": "r²SCAN", "before_relaxation": {"source": "a calculated one from the Alexandria database", "space_group": "C2/m", "cell": {"a": 6.161, "b": 10.583, "c": 5.975, "beta": 110.16}, "sites": [["Na", "4g", 0, 0.1654, 0], ["Sr", "2c", 0, 0, 0.5], ["Sr", "4h", 0, 0.3281, 0.5], ["Zr", "2b", 0, 0.5, 0], ["O", "4i", 0.2896, 0, 0.2297], ["O", "8j", 0.2216, 0.3545, 0.2306]]}}, "notes_on_the_results": {"notes": ["Through its 6 O, Na shares edges with 3 Na, 6 Sr and 3 Zr, and corners with 6 Sr. Through its 6 O, each Sr shares edges with 4 Na, 6 Sr and 2 Zr, and corners with 4 Na and 2 Zr. Through its 6 O, Zr shares edges with 6 Na and 6 Sr, and corners with 6 Sr.", "No moments survive from a start with parallel spins.", "The band gap is indirect, from Γ to the zone-boundary point k = (0.5, 0.5, −0.5). The least direct gap lies at the zone-boundary point k = (0.5, 0.5, −0.5). Here k is in the reciprocal axes of the conventional cell."]}, "run_times": {"relaxation_and_ground_state": ["The learned potential PET-MAD, first guess at the structure, which DFT may not use (12 atoms): 10 s on 4 vCPUs (Intel Xeon).", "r²SCAN single point, 2 runs (12 atoms): 8 s (60 k-points, spin-polarised) and 29 s (252 k-points) on 4 vCPUs (Intel Xeon).", "r²SCAN relaxation (12 atoms, 60 k-points, 5 steps): 10 s on 4 vCPUs (Intel Xeon).", "r²SCAN single point with band energies (12 atoms, 60 k-points, bands at 95 k-points): 8 s on 16 vCPUs (Intel Xeon).", "r²SCAN single point with band energies (12 atoms, 60 k-points, bands at 23 k-points): 13 s on 4 vCPUs (Intel Xeon).", "Together these used 6.8 vCPU-minutes."]}}